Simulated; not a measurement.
{"formula": "CoPtZnAl", "space_group": "F-43m", "property": "plasma frequency and Fermi velocity", "method": {"name": "r²SCAN", "program": "The DFT code and BoltzTraP2 26.3.1", "known_error": "In our tests on 28 metals, its plasma frequencies missed the measured ones by 13% in the median and were mostly too high, most of all in the magnets Fe and FeSn, at 1.7 and 2.6 times the measured."}, "notes": ["BoltzTraP2 interpolated the bands from 1590 irreducible k-points. The sums over the Fermi surface are at 300 K, without spin–orbit coupling. The plasma frequency is Drude's, unscreened. All electrons are taken to have one mean free path λ, which isn't calculated. Correlations that make electrons heavier are left out.", "These are the figures of the magnetic order that is given, and can change much with that order.", "The remaining notes are on the crystal's structure and ground state.", "r²SCAN puts the magnetic metals Cr, Fe and Co too low in energy beside many of their compounds, so one that has been made can seem unstable, most of all where that element is among its competing phases.", "r²SCAN can give a metal moments that are too large, or that the real one lacks, and can choose the wrong order."], "caution": "The crystal's structure or ground state is in some doubt; see the notes after the results.", "structure": {"cell": {"a": 5.948}, "sites": [["Co", "4a", 0, 0, 0], ["Pt", "4b", 0.5, 0.5, 0.5], ["Zn", "4c", 0.25, 0.25, 0.25], ["Al", "4d", 0.75, 0.75, 0.75]], "relaxed_in": "r²SCAN", "starting_structure": "a calculated one from the Open Quantum Materials Database"}, "values": {"plasma_frequency_eV": 4.16, "rms_fermi_velocity_1e5_m_per_s": 6.56, "resistivity_times_mean_free_path_1e-16_ohm_m2": 19.4}, "ground_state": {"method": "r²SCAN", "program": "dft", "energy_above_hull_meV_per_atom": 14, "magnetic_order": "antiferromagnetic"}, "notes_on_the_results": {"notes": ["On their own k-mesh, these sums have 0.20 states per eV and atom at the Fermi level.", "The remaining notes are on the crystal's structure and ground state.", "In its magnetic order, a distortion strains the crystal by up to 1.9%, which is averaged out in the structure that is given."]}, "run_times": {"this_property": ["r²SCAN single point with band energies, 13 runs (16 atoms, 1,024 k-points, spin-polarised): from 43 s (bands at 46 k-points) to 2.1 min (bands at 320 k-points) on 16 vCPUs (AMD EPYC), summing to 21 min.", "BoltzTraP2, band interpolation and Boltzmann transport, 5 runs (16 atoms, 12 bands): from 8 s (46 irreducible k-points) to 33 s (1,590 irreducible k-points) on 4 vCPUs (AMD EPYC), summing to 84 s.", "Together these used 5.7 vCPU-hours."]}}